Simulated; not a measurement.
{"formula": "MgZr2N", "space_group": "R3m", "property": "Bader charges", "method": {"name": "r²SCAN, with Bader's analysis of the density", "program": "our DFT code", "known_error": "In our tests on over 100 crystals, our DFT code's and VASP's mean charges of an element differed by 0.01 e in the median, and by about 0.3 e at most, in perchlorates, where our DFT code's match a calculation with all the electrons."}, "notes": ["A Bader charge is not an oxidation state: in a salt it's usually smaller, and in an alloy it also counts how the atoms share the space.", "Our own script averages the atoms' charges, and gives any maximum of the density on a bond between two like atoms of a non-metal or metalloid to those atoms.", "Electrons between the atoms, as in an electride, count as an atom's unless the density has a maximum there."], "caution": "Some of these results are doubtful; see the notes after them.", "structure": {"cell": {"a": 3.296, "c": 23.172}, "sites": [["Mg", "3a", 0, 0, 0], ["Zr", "3a", 0, 0, 0.2188], ["Zr", "3a", 0, 0, 0.4471], ["N", "3a", 0, 0, 0.8324]], "relaxed_in": "r²SCAN", "starting_structure": "a calculated one from the Alexandria database"}, "values": {"mean_charges_e": {"Mg": null, "Zr": 0.72, "N": null}, "mean_basin_volumes_Å3": {"Mg": 11.1, "Zr": 22.2, "N": 12.5}, "electrons_outside_the_atoms_per_formula_unit": null}, "ground_state": {"method": "r²SCAN", "program": "our DFT code", "energy_above_hull_meV_per_atom": 74, "magnetic_order": "none"}, "notes_on_the_results": {"notes": ["The density has maxima away from the nuclei, whose 0.54 electrons per formula unit belong to no atom.", "Some are so faint that a small change of the density could remove them. Mg has +1.11 e with them and about +0.80 without and N has −2.01 e with them and about −2.13 without, so these charges are not settled.", "The basins leave out 6% of the cell, where the density is under 0.001 electrons per bohr³ or belongs to no atom."]}, "run_times": {"this_property": ["Our DFT code, r²SCAN single point with Bader charges (4 atoms, 3,200 k-points): 34 s on 4 vCPUs (AMD EPYC)."]}}